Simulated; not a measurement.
{"formula": "ZnMnCl6", "space_group": "P-31m", "property": "refractive index and optical absorption", "method": {"name": "r²SCAN+U+rVV10 by independent particles, moved to HSE06's gap, without excitons, local fields, phonons or spin–orbit coupling", "program": "dft", "known_error": "We have no test on magnets, and in our tests on 54 other crystals with direct gaps over 1.2 eV, it missed the refractive index measured below the gap by 3% on average."}, "notes": ["In a magnet one shift for all transitions is crude, and those within an ion's own shell, which colour many such crystals, are missing. Local fields would lower the index and the absorption most for light polarised perpendicular to its chains.", "The onsets share the error of HSE06's gap. In our tests on 44 magnetic insulators of 3d metals, HSE06 missed the measured gap, mostly an edge of absorption, by 0.7 eV on average, and was usually too wide.", "The remaining notes are on the crystal's structure and ground state.", "In our tests on five chlorides and bromides, the gap in r²SCAN with a U was up to 1.5 eV too narrow.", "r²SCAN+U+rVV10 can choose the wrong magnetic order, or give one to a crystal that really has none."], "caution": "The crystal's structure or ground state is in some doubt; see the notes after the results.", "structure": {"cell": {"a": 6.052, "c": 5.939}, "sites": [["Zn", "1a", 0, 0, 0], ["Mn", "1b", 0, 0, 0.5], ["Cl", "6k", 0.304, 0, 0.269]], "relaxed_in": "r²SCAN+U+rVV10 (U = 1.7 eV on Mn)", "starting_structure": "a calculated one from the Alexandria database"}, "values": {"refractive_index_at_long_wavelengths": 2.11, "electronic_permittivity": 4.44, "refractive_index_at_589_nm": 2.38, "refractive_index_at_589_nm_by_polarisation": {"across c": 2.36, "along c": 2.43}, "birefringence_at_long_wavelengths": 0.074, "birefringence_at_589_nm": 0.074, "abbe_number": null, "onset_of_direct_absorption_at_1_per_μm_eV": 2.38, "onset_above_band_gap_eV": 0.23, "onset_of_direct_absorption_at_10_per_μm_eV": 2.46, "direct_absorption_at_589_nm_per_μm": 0, "efficiency_of_an_ideal_solar_cell_0.5_μm_thick_by_direct_absorption_percent": 14.3}, "ground_state": {"method": "r²SCAN+U+rVV10", "program": "dft", "energy_above_hull_meV_per_atom": 70, "magnetic_order": "antiferromagnetic"}, "notes_on_the_results": {"notes": ["Every transition is moved up by 0.97 eV, which makes the least direct gap 2.19 eV, as in HSE06. The band gap in HSE06 is 2.15 eV, and without phonons nothing is absorbed between the two.", "The transition across r²SCAN+U+rVV10's least direct gap is forbidden or nearly so: its Kane energy 2|p|²/m is under 0.01 eV. The first transition at that point whose mean Kane energy is 1 eV or more lies 2.55 eV higher.", "The polarisations' onsets lie close together: their spread, from where one reaches 1 per μm to where all do, is 0.06 eV.", "Up to 9 eV, the mean ε₂, smoothed by 0.1 eV, has peaks of 3.8 at 2.9 eV, 6.0 at 4.9 eV, 1.0 at 6.2 eV and 3.0 at 7.0 eV.", "The mean index rises by 0.1824 from 656 to 486 nm, for an Abbe number of 7.6, which doesn't count, since the crystal absorbs at or near those wavelengths.", "Sunlight (AM1.5G) offers 11.6 mA/cm² above the band gap of 2.15 eV, of which a film 500 nm thick on a mirror, with no reflection at its front, absorbs 8.4. With only the radiative loss of a perfect absorber with that gap, a film's efficiency would be 14.3%.", "The remaining notes are on the crystal's structure and ground state.", "The crystal's relaxation began in space group C2/m with 8 atoms in the primitive cell, and ended within 0.03 Å of the higher symmetry of space group P-31m.", "Another structure of this formula, one built by analogy with a form of FeHfCl₆, in space group P-31c, lies 48 meV per atom below the crystal."]}, "run_times": {"this_property": ["HSE06 single point with band energies (16 atoms, 24 k-points, bands at 5 k-points, spin-polarised): 43 s on 16 vCPUs (AMD EPYC).", "r²SCAN+U+rVV10 single point with independent-particle optics (16 atoms, 96 k-points, 24-point k-mesh for the optics, 149 bands, k·p interpolation between the k-points, spin-polarised): 79 s on 16 vCPUs (Intel Xeon).", "r²SCAN+U+rVV10 single point with independent-particle optics (16 atoms, 96 k-points, 1 k-point for the optics, 34 empty bands, spin-polarised): 24 s on 16 vCPUs (Intel Xeon).", "Together these used 39 vCPU-minutes."]}}